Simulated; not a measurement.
{"material": "amorphous In₆₂Zn₂₄Al₉Ga₅ oxide", "family": "amorphous oxide semiconductors", "design": {"base": "In", "second": "Ga", "second_percent": 5, "third": "Zn", "third_percent": 24, "fourth": "Al", "fourth_percent": 9}, "nominal_atomic_percent": {"Al": 3.78, "Ga": 2.1, "In": 26.05, "O": 57.98, "Zn": 10.08}, "method": "One cell of this glass, which learned potentials quenched from the melt and DFT then relaxed. One cell's values scatter about the glass's. Springs kept the hot anions from pairing. So fast a quench leaves more disorder than a real glass has, and the composition may really crystallise or unmix. VASP then calculated the cells in r²SCAN+rVV10 at one k-point, without spin. A cell counts as relaxed if no force is over 0.15 eV/Å. A learned potential proposes how the ions follow a strain or a field, and directions in which it slides are pinned. That can leave one cell's modulus a fifth too high. The moduli are Voigt's averages, an upper bound. Neighbours are counted within 1.32 times the cation's usual distance to its three nearest anions, and their means are over the cations. The mean bond length averages each kind of bond's median. The formation energy is from the elements' crystals and molecules, whose runs had their own cutoff and k-meshes, with no correction. The electrons' responses are plain r²SCAN's. The spectrum is of independent electrons on a finer mesh, with the empty bands raised by HSE06's shift. Tauc's line is fitted where α is 30,000 to 200,000 per cm, and no gap is given where it ends well below the cells' lowest transitions. The index is at 633 nm, from ε∞ in a finite field, with that spectrum's dispersion.", "check_against_measurements": {"summary": "Against measurements on dense films and bulk glasses of oxides and oxynitrides, this method's mean error, and its root-mean-square error in a change, were: density 1% low and 5% (45 cases); Young's modulus 18% low and 21% (29 cases); index 1% high and 3% (34 cases); dielectric constant κ 3% low and 37% (76 cases); Tauc gap 13% low and 23% (31 cases, and 1 with no value). Over amorphous materials of all sorts, they were 1% high and 2% for 50 bond lengths, and 1% high and 13% for 53 coordination numbers. No formation energy or thermal conductivity was compared.", "properties": {"density": {"bar": "met", "least_change_taken_as_resolved": "12%"}, "Young's modulus": {"bar": "missed, with an error in a change of 21% (23% among films), against a bar of 11% and 64% for predicting no change", "least_change_taken_as_resolved": "26%"}, "refractive index": {"bar": "missed, with an error in a change of 4.1% among films, against a bar of 3.5% and 19% for predicting no change", "least_change_taken_as_resolved": "7%"}, "dielectric constant κ": {"bar": "missed, with an error in a change of 37% (45% among films), against a bar of 15% and 90% for predicting no change", "least_change_taken_as_resolved": "57%"}, "mean bond length": {"bar": "missed, with an error in a change of 2.7% among films, against a bar of 2% and 22% for predicting no change", "least_change_taken_as_resolved": "4%"}, "mean coordination number": {"bar": "missed, with an error in a change of 13% (15% among films), against a bar of 10% and 69% for predicting no change", "least_change_taken_as_resolved": "17%"}}}, "atoms_in_the_cell": {"Al": 3, "Ga": 3, "In": 26, "O": 58, "Zn": 10}, "density_g_per_cm3": 6.501, "youngs_modulus_gpa": 101.513, "mean_coordination": 5.214, "mean_bond_length_angstrom": 2.099, "formation_energy_ev_per_atom": -1.849, "bulk_modulus_gpa": 101.981, "shear_modulus_gpa": 38.046, "failures": [], "structure_from_the_learned_potential": {"cubic_cell_side_angstrom": 10.777, "positions_angstrom": {"Al": [[2.383, 5.314, 5.86], [2.662, 3.461, 0.905], [9.585, 2.128, 1.48]], "Ga": [[10.525, 4.981, 0.254], [1.818, 8.934, 1.343], [4.998, 1.648, 9.48]], "In": [[7.949, 2.549, 4.556], [10.218, 4.759, 3.806], [3.51, 0.437, 1.557], [7.241, 7.507, 4.243], [2.166, 5.83, 2.868], [7.781, 4.923, 6.919], [2.001, 8.024, 7.42], [0.807, 0.978, 10.021], [4.942, 2.531, 6.451], [0.201, 8.195, 4.827], [10.237, 8.02, 9.796], [4.907, 7.614, 2.039], [9.094, 9.999, 1.77], [5.791, 10.051, 7.362], [5.565, 0.096, 4.255], [5.231, 4.535, 10.082], [6.242, 2.047, 1.465], [7.287, 5.163, 1.858], [0.104, 2.693, 6.287], [4.125, 9.436, 9.864], [7.599, 0.012, 9.87], [8.389, 2.943, 9.515], [5.112, 6.86, 7.412], [9.847, 10.77, 7.546], [2.763, 2.73, 3.97], [7.272, 7.195, 9.953]], "O": [[9.535, 0.98, 9.378], [6.608, 3.49, 3.009], [8.416, 9.008, 10.605], [4.403, 2.597, 0.305], [4.843, 1.313, 2.812], [6.328, 5.526, 8.576], [6.221, 0.806, 6.083], [2.202, 2.032, 2.05], [7.869, 9.876, 7.865], [9.833, 3.284, 0.185], [6.978, 3.745, 0.21], [2.23, 10.359, 0.021], [3.222, 4.809, 10.372], [0.169, 9.098, 8.186], [2.298, 9.91, 2.823], [8.13, 1.16, 1.013], [7.959, 8.407, 2.482], [0.939, 1.107, 7.611], [9.272, 1.231, 5.967], [9.472, 2.943, 3.002], [6.952, 6.801, 6.241], [5.807, 6.216, 3.254], [5.948, 6.353, 0.548], [9.287, 4.184, 8.165], [2.693, 8.05, 9.342], [10.321, 9.891, 3.575], [0.512, 6.072, 9.702], [8.908, 8.587, 5.395], [10.646, 0.721, 1.328], [2.923, 6.66, 4.628], [8.993, 6.036, 0.627], [0.058, 8.5, 0.968], [3.828, 4.069, 5.349], [3.559, 4.263, 2.443], [8.483, 5.873, 3.436], [4.261, 0.234, 8.472], [1.802, 2.719, 10.198], [1.393, 4.447, 4.48], [0.669, 6.668, 6.398], [6.823, 1.79, 8.828], [5.317, 8.824, 3.938], [8.838, 6.968, 8.564], [1.1, 1.604, 4.744], [7.579, 0.613, 3.676], [5.704, 0.389, 10.752], [1.431, 4.15, 7.148], [2.75, 7.274, 1.42], [5.774, 8.369, 8.934], [1.833, 9.264, 5.7], [4.403, 3.113, 8.385], [0.241, 6.772, 3.306], [3.204, 6.125, 7.296], [4.427, 9.3, 1.104], [9.342, 4.017, 5.55], [3.705, 1.203, 5.309], [6.608, 3.63, 5.818], [1.107, 4.642, 1.436], [4.383, 8.681, 6.63]], "Zn": [[2.401, 6.482, 10.348], [9.518, 7.238, 2.13], [2.508, 3.694, 8.693], [10.766, 5.473, 7.831], [3.56, 8.463, 4.84], [2.087, 0.424, 6.085], [8.88, 10.481, 4.754], [5.074, 4.51, 3.851], [8.342, 8.09, 7.139], [0.871, 0.519, 3.114]]}}, "structure_relaxed_by_dft": {"cubic_cell_side_angstrom": 10.745, "positions_angstrom": {"Al": [[2.375, 5.302, 5.859], [2.637, 3.441, 0.917], [9.561, 2.112, 1.468]], "Ga": [[10.496, 4.957, 0.239], [1.817, 8.912, 1.358], [4.958, 1.636, 9.46]], "In": [[7.926, 2.544, 4.543], [10.204, 4.75, 3.775], [3.494, 0.468, 1.542], [7.227, 7.491, 4.222], [2.179, 5.811, 2.87], [7.776, 4.921, 6.893], [2.018, 8.011, 7.394], [0.801, 0.968, 9.969], [4.943, 2.533, 6.461], [0.204, 8.176, 4.803], [10.231, 7.997, 9.758], [4.909, 7.592, 2.027], [9.064, 9.963, 1.753], [5.764, 10.025, 7.328], [5.541, 0.099, 4.25], [5.214, 4.529, 10.038], [6.222, 2.018, 1.483], [7.261, 5.138, 1.849], [0.093, 2.71, 6.284], [4.127, 9.407, 9.85], [7.574, 10.737, 9.818], [8.344, 2.917, 9.476], [5.1, 6.842, 7.385], [9.815, 10.736, 7.504], [2.764, 2.714, 3.978], [7.277, 7.152, 9.915]], "O": [[9.487, 0.968, 9.336], [6.595, 3.475, 3.009], [8.407, 8.962, 10.547], [4.335, 2.512, 0.337], [4.805, 1.336, 2.838], [6.335, 5.504, 8.542], [6.225, 0.817, 6.065], [2.156, 2.024, 2.068], [7.848, 9.839, 7.814], [9.78, 3.272, 0.177], [6.926, 3.708, 0.208], [2.223, 10.33, 0.022], [3.22, 4.782, 10.372], [0.193, 9.094, 8.169], [2.31, 9.887, 2.846], [8.102, 1.15, 0.996], [7.921, 8.374, 2.448], [0.929, 1.119, 7.614], [9.238, 1.241, 5.935], [9.446, 2.933, 2.988], [6.924, 6.785, 6.212], [5.796, 6.193, 3.244], [5.926, 6.333, 0.534], [9.278, 4.132, 8.125], [2.698, 8.025, 9.32], [10.293, 9.861, 3.553], [0.526, 6.057, 9.672], [8.881, 8.56, 5.366], [10.615, 0.705, 1.306], [2.922, 6.651, 4.629], [8.945, 6.013, 0.596], [0.055, 8.476, 0.966], [3.821, 4.064, 5.359], [3.554, 4.233, 2.445], [8.471, 5.86, 3.409], [4.224, 0.231, 8.435], [1.758, 2.728, 10.179], [1.398, 4.436, 4.475], [0.674, 6.657, 6.367], [6.773, 1.778, 8.775], [5.32, 8.799, 3.935], [8.852, 6.914, 8.51], [1.094, 1.608, 4.761], [7.545, 0.615, 3.638], [5.698, 0.357, 10.707], [1.425, 4.15, 7.128], [2.758, 7.254, 1.425], [5.772, 8.34, 8.907], [1.813, 9.256, 5.688], [4.382, 3.13, 8.384], [0.26, 6.76, 3.284], [3.198, 6.101, 7.298], [4.421, 9.292, 1.127], [9.313, 4.036, 5.524], [3.704, 1.202, 5.328], [6.587, 3.632, 5.8], [1.09, 4.625, 1.453], [4.347, 8.66, 6.61]], "Zn": [[2.406, 6.46, 10.33], [9.5, 7.205, 2.105], [2.479, 3.696, 8.678], [10.716, 5.481, 7.804], [3.534, 8.474, 4.796], [2.088, 0.431, 6.099], [8.849, 10.456, 4.726], [5.074, 4.495, 3.876], [8.322, 8.055, 7.109], [0.868, 0.538, 3.118]]}}, "run_times": ["melt and quench on the learned potential PET-MAD-S 1.6 (with VASP's single points, to correct its pressure), 6 runs (100 atoms): 2,243 to 5,488 s each on 16 vCPUs (AMD EPYC, Intel Xeon).", "r²SCAN+rVV10 relaxation in VASP, 6 runs (100 atoms): 708 to 6,240 s each on 16 vCPUs (AMD EPYC, Intel Xeon).", "r²SCAN response to a field in VASP, 4 runs (100 atoms): 1,776 to 4,139 s each on 16 vCPUs (AMD EPYC, Intel Xeon).", "r²SCAN+rVV10 force constants in VASP, 4 runs (100 atoms): 1,416 to 2,351 s each on 16 vCPUs (AMD EPYC).", "r²SCAN+rVV10 elastic constants in VASP, 6 runs (100 atoms): 2,228 to 4,153 s each on 16 vCPUs (AMD EPYC).", "HSE06 levels in VASP, 4 runs (100 atoms): 202 to 471 s each on 16 vCPUs (AMD EPYC, Intel Xeon).", "r²SCAN optical spectrum in VASP, 4 runs (100 atoms): 1,273 to 2,217 s each on 16 vCPUs (AMD EPYC, Intel Xeon)."]}